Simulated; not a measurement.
{"formula": "Sr2InTiS5", "space_group": "Cmc2_1", "property": "Bader charges", "method": {"name": "r²SCAN, with Bader's analysis of the density", "program": "our DFT code", "known_error": "In our tests on over 100 crystals, our DFT code's and VASP's mean charges of an element differed by 0.01 e in the median, and by about 0.3 e at most, in perchlorates, where our DFT code's match a calculation with all the electrons."}, "notes": ["Sites are numbered by element in the order of the structure's list, and are given only where an element's atoms differ by 0.05 e or more.", "A Bader charge is not an oxidation state: in a salt it's usually smaller, and in an alloy it also counts how the atoms share the space.", "Our own script averages the atoms' charges, and gives any maximum of the density on a bond between two like atoms of a non-metal or metalloid to those atoms.", "The remaining notes are on the crystal's structure and ground state.", "r²SCAN can choose the wrong magnetic order, or give one to a crystal that really has none."], "caution": "The crystal's structure or ground state is in some doubt; see the notes after the results.", "values": {"mean_charges_e": {"Sr": 1.56, "In": 1.32, "Ti": 1.7, "S": -1.23}, "charges_of_unlike_sites_e": {"S1": -1.03, "S2": -1.31, "S3": -1.28, "S4": -1.31, "S5": -1.2}, "mean_basin_volumes_Å3": {"Sr": 18.7, "In": 17.1, "Ti": 10.8, "S": 28.8}}, "structure": {"cell": {"a": 3.955, "b": 17.092, "c": 12.392}, "sites": [["Sr", "4a", 0, 0.1154, 0], ["Sr", "4a", 0, 0.1392, 0.3812], ["In", "4a", 0, 0.4486, 0.2376], ["Ti", "4a", 0, 0.2192, 0.663], ["S", "4a", 0, 0.0578, 0.6225], ["S", "4a", 0, 0.2858, 0.0358], ["S", "4a", 0, 0.3076, 0.3033], ["S", "4a", 0, 0.3562, 0.683], ["S", "4a", 0, 0.4938, 0.9131]], "relaxed_in": "r²SCAN", "starting_structure": "a calculated one from the Alexandria database"}, "ground_state": {"method": "r²SCAN", "program": "our DFT code", "energy_above_hull_meV_per_atom": 58, "magnetic_order": "antiferromagnetic"}, "notes_on_the_results": {"notes": ["The remaining notes are on the crystal's structure and ground state.", "Without a U, the gap in r²SCAN of a compound with moments on an open d shell can be several times too narrow."]}, "run_times": {"this_property": ["Our DFT code, r²SCAN single point with Bader charges (18 atoms, 120 k-points, spin-polarised): 70 s on 16 vCPUs (AMD EPYC)."]}}